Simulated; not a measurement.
{"subject": "Segregation of S in place of Ni to the Σ3 (112)[1-10] symmetric tilt boundary of NiAl (CsCl type)", "series": ["Guests in place of Ni at the Σ3 (112)[1-10] symmetric tilt boundary of NiAl (CsCl type), in which the guest changes", "S in place of Ni at the grain boundaries of NiAl (CsCl type), in which the boundary changes"], "method": "Plane-wave PAW r²SCAN, at a cutoff of 480 eV, with no spin–orbit coupling, zero-point energy or entropy. The periodic cell has 176 sites and one guest for every 0.80 nm² of the boundary, 9.5 Å from its images. Its size is fixed, and its second boundary, whose atoms are held, is 13.0 Å away. The learned potential PET-MAD proposed forms at the boundary from 33 starts. r²SCAN relaxed 4 of those forms, mostly the likeliest to be lowest. The perfect crystal, in a cell of 128 sites, was searched likewise. Throughout, the perfect crystal included, the guest replaces one Ni atom. It may prefer another sort of site, which isn't compared here. A guest beside a vacancy wasn't tried, and a large one may lie lower there. Relaxations ran to 0.015 eV/Å, looser than the program's default, on 5 k-points with a Gaussian smearing of 0.25 eV. Each energy is a single point on 29 k-points, at a smearing of 0.15 eV, with a search for lower electronic states, extrapolated to no smearing. In those the program solves a few k-points and interpolates to the rest, which isn't its default, and the search's trials take a coarser mesh. The other cells' meshes are about as dense. The other methods are such single points on r²SCAN's lowest structures, scaled to their own volume of NiAl: PBEsol (360 eV, lengths × 0.9993) and RPBE (360 eV, lengths × 1.0186). Neighbours are an element's atoms up to 1.25 times as far as its nearest. A Bader charge is left out where the program warned that the basins are ill-defined. A segregation energy is a form's energy less that of the guest's lowest form in the perfect crystal, so a negative one means that the boundary binds it. Whether the guest would dissolve or precipitate isn't tested.", "known_errors": "In our tests on 6 cases in conducting compounds, twice the area moved the lowest segregation energy by 0.03 eV on average (3% of the mean size, and at most 0.05 eV), and the change in the work of separation by 0.02 eV on average (2% of the mean size, and at most 0.03 eV). Harder searches on other potentials found a form over 0.05 eV lower, in the bulk or at the boundary, in 1 of 20 random cases, and on the faces in 1 of 20. The wider cells were of NiAl, RuAl and TiN, the searches were in those, ZrN and TaN, and neither had a silicide or an antisite.", "lab_check": "Too few measurements could be compared to pass or fail our segregation energies in conducting compounds. Against the only one, a loosely measured free energy in NiAl, r²SCAN bound the guest too strongly, by 438% of the measured size.", "clean_boundary": {"method": "r²SCAN", "crystal": "CsCl type", "sigma": 3, "disorientation_deg": 60.0, "energy_J_m2": 0.427, "excess_volume_A": 0.12, "work_of_separation_J_m2": 3.9, "roomiest_hole_radius_A": 1.81, "roomiest_hole_radius_in_the_bulk_A": 1.6, "repeat_in_coincidence_cells": 1, "found_by": "A search of 1,011 trials on interatomic potentials, ranked by the learned PET-MAD, varied the grains' slide, the boundary's number of atoms and its repeat, at the crystal's composition. r²SCAN relaxed the lowest candidates, and this is the lowest of those that ended soundly, or the simplest that ties with it."}, "in_the_perfect_crystal": [{"form": "in place of Ni", "r²SCAN": {"site_without_the_guest": {"neighbours": "8 Al at a mean 2.48 Å and 6 Ni at a mean 2.86 Å", "Voronoi_volume_A3": 11.7}, "guest_to_neighbours_A": {"Al": [2.55, 2.55, 2.55, 2.55, 2.55, 2.55, 2.55, 2.55], "Ni": [2.95, 2.95, 2.95, 2.95, 2.95, 2.95]}, "guest_Voronoi_volume_A3": 12.8, "largest_move_of_the_host_A": 0.09, "guest_Bader_charge_e": -1.79}}], "at_the_boundary": [{"form": "in place of Ni, 0.5 Å from the plane", "such_places_per_nm2": 9.96, "r²SCAN": {"site_without_the_guest": {"neighbours": "7 Al at a mean 2.49 Å and 6 Ni at a mean 2.80 Å", "Voronoi_volume_A3": 12.0}, "guest_off_that_site_A": 0.96, "guest_to_neighbours_A": {"Ni": [2.11, 2.4, 2.41], "Al": [2.29, 2.6, 2.63, 2.64, 2.8, 2.81]}, "guest_Voronoi_volume_A3": 12.8, "largest_move_of_the_host_A": 0.27, "guest_Bader_charge_e": -1.59, "segregation_energy_eV": -0.79}}, {"form": "in place of Ni, on the plane (the roomiest site)", "such_places_per_nm2": 4.98, "r²SCAN": {"site_without_the_guest": {"neighbours": "8 Al at a mean 2.52 Å and 6 Ni at a mean 2.88 Å", "Voronoi_volume_A3": 12.3}, "guest_off_that_site_A": 0.89, "guest_to_neighbours_A": {"Ni": [2.22, 2.22], "Al": [2.33, 2.33, 2.39, 2.63, 2.64]}, "guest_Voronoi_volume_A3": 12.9, "largest_move_of_the_host_A": 0.17, "guest_Bader_charge_e": -1.73, "segregation_energy_eV": -0.35}}, {"form": "in place of Ni, 1.7 Å from the plane", "such_places_per_nm2": 9.96, "r²SCAN": {"site_without_the_guest": {"neighbours": "8 Al at a mean 2.48 Å and 6 Ni at a mean 2.88 Å", "Voronoi_volume_A3": 11.8}, "guest_off_that_site_A": 0.69, "guest_to_neighbours_A": {"Al": [2.26, 2.31, 2.5, 2.62, 2.63, 2.77], "Ni": [2.37, 2.44, 2.92]}, "guest_Voronoi_volume_A3": 12.7, "largest_move_of_the_host_A": 0.36, "guest_Bader_charge_e": -1.75, "segregation_energy_eV": 0.03}}, {"form": "in place of Ni, 3.6 Å from the plane (the tightest site)", "such_places_per_nm2": 9.96, "r²SCAN": {"site_without_the_guest": {"neighbours": "8 Al at a mean 2.47 Å and 6 Ni at a mean 2.86 Å", "Voronoi_volume_A3": 11.6}, "guest_off_that_site_A": 0.37, "guest_to_neighbours_A": {"Al": [2.38, 2.41, 2.42, 2.43, 2.71, 2.72, 2.73, 2.76], "Ni": [2.41, 2.91, 2.94]}, "guest_Voronoi_volume_A3": 12.6, "largest_move_of_the_host_A": 0.15, "segregation_energy_eV": 0.21}}], "lowest_form": {"segregation_energy_eV": {"r²SCAN": -0.79, "PBEsol": -0.7, "RPBE": -0.63}, "agreement": "The methods agree on the sign. In r²SCAN, PBEsol and RPBE the boundary binds the guest. They span 0.16 eV, or 20% of the largest."}, "cohesion": {"method": "The cell is parted at a weak cut, though not the weakest, by 13 Å of vacuum, with a dipole correction, and relaxed. The change in the work of separation is the guest's energy on the faces less that in its lowest form at the boundary (Rice and Wang's measure), so a positive one strengthens it and a negative one embrittles it. This is ideal brittle parting, with no plasticity, and it matters only as far as the guest gathers there. r²SCAN relaxed 4 of the potential's forms on the faces.", "lab_check": "Too few measurements could be compared to pass or fail our changes to cohesion in conducting compounds. r²SCAN had the right sign for 0 of 2 guests that mechanical tests find to strengthen NiAl's boundaries, or for 2 of 2 with the guest left where the cut finds it. No other compound was checked.", "with_the_guest_in_its_lowest_form_on_or_just_under_either_face": {"form": "1.1 Å beyond the outermost plane of a face that ends in Al and Ni, with one Ni site left empty 3.1 Å away", "r²SCAN": {"site_without_the_guest": {"neighbours": "5 Al at a mean 2.41 Å and 3 Ni at a mean 2.73 Å"}, "guest_off_that_site_A": 3.13, "guest_to_neighbours_A": {"Ni": [2.21, 2.31], "Al": [2.26]}, "largest_move_of_the_host_A": 0.21, "guest_Bader_charge_e": -1.08, "change_in_work_function_eV": 0.09, "segregation_energy_eV": -4.13}, "change_in_work_of_separation_eV_per_guest": {"r²SCAN": -3.34, "PBEsol": -2.95, "RPBE": -2.91}, "at_this_coverage": {"r²SCAN": {"J_m2": -0.67, "percent_of_the_clean_work": -17.1}}, "agreement": "The methods agree on the sign. In r²SCAN, PBEsol and RPBE it lowers the work of this parting, which may not be the easiest. They span 0.43 eV, or 13% of the largest."}, "with_the_guest_left_where_that_cut_finds_it": {"form": "0.9 Å beyond the outermost plane of a face that ends in Al and Ni, with one Ni site left empty on the other face", "r²SCAN": {"site_without_the_guest": {"neighbours": "5 Al at a mean 2.41 Å and 3 Ni at a mean 2.73 Å"}, "guest_to_neighbours_A": {"Ni": [2.24, 2.24, 2.3], "Al": [2.49, 3.01, 3.01]}, "largest_move_of_the_host_A": 0.17, "guest_Bader_charge_e": -0.89, "change_in_work_function_eV": 0.1, "segregation_energy_eV": -4.05}, "change_in_work_of_separation_eV_per_guest": {"r²SCAN": -3.26, "PBEsol": -2.98, "RPBE": -2.76}, "at_this_coverage": {"r²SCAN": {"J_m2": -0.65, "percent_of_the_clean_work": -16.7}}, "agreement": "The methods agree on the sign. In r²SCAN, PBEsol and RPBE it lowers the work of this parting, which isn't the easiest. They span 0.50 eV, or 15% of the largest."}}, "structure": {"about": "The lowest form at the boundary, relaxed in r²SCAN, in Å, from the guest outwards. The boundary is normal to z.", "cell": [[8.1, 4.96, 0.0], [-8.1, 4.96, 0.0], [0.0, 0.0, 25.951]], "atoms": "S 0.00 0.00 0.00; Ni -0.02 -0.73 1.98; Al -0.01 2.10 -0.91; Ni 2.10 1.06 0.49; Ni -2.12 1.05 0.49; Al -0.01 1.84 1.84; Al 2.11 -1.48 0.52; Al -2.12 -1.48 0.52; Al 2.00 0.25 -1.94; Al -2.02 0.25 -1.94; Al -0.01 -3.03 -0.85; Al -0.01 -1.38 -3.07; Ni -0.01 1.12 -3.18; Al 2.04 0.20 2.93; Ni 2.04 -2.24 -1.90; Ni -2.05 -2.24 -1.90; Al -2.06 0.20 2.93; Al -0.01 -3.17 1.80; Ni 2.03 2.72 -1.91; Ni -2.05 2.72 -1.91; Ni 4.00 -0.54 -0.78; Al 2.04 3.54 0.47; Al -2.05 3.54 0.47; Ni -4.01 -0.54 -0.78; Ni 2.00 -2.29 2.88; Ni -2.02 -2.28 2.88; Ni -0.01 0.98 4.10; Ni 2.02 2.68 2.82; Ni -2.04 2.68 2.82; Al -0.01 -1.51 4.17; Ni 4.05 -0.59 1.76; Ni -4.06 -0.59 1.76; Al 4.04 1.90 -0.83; Ni -0.01 4.48 -0.78; Al -4.05 1.90 -0.83; Ni -0.01 4.32 1.73; Ni 2.00 -0.58 -4.25; Ni -2.01 -0.57 -4.25; Al -0.01 3.60 -3.13; Al 4.06 1.85 1.80; Al -4.07 1.85 1.81; Ni -0.01 -3.87 -3.10; Al 2.03 1.91 -4.28; Al -2.05 1.91 -4.27; Ni 4.06 1.08 -3.11; Ni -4.08 1.08 -3.11; Al 4.04 -1.39 -3.10; Al -4.05 -1.39 -3.10; Al -0.01 3.48 4.06; Al -0.01 0.24 -5.46; Al 2.01 -3.06 -4.26; Al -2.03 -3.06 -4.26; Ni 2.03 -0.64 5.27; Ni -2.05 -0.64 5.27; Ni -0.01 -3.99 4.09; Ni 4.07 1.02 4.08; Ni -0.01 -2.25 -5.41; Ni -4.09 1.02 4.08; Al 2.02 1.84 5.22; Al -2.04 1.84 5.22; Al 4.04 -1.45 4.06; Al -4.06 -1.45 4.06; Ni -0.01 2.72 -5.43; Ni 6.09 1.06 0.46; Ni -6.11 1.06 0.46; Al 6.05 0.23 -1.92; Al -6.07 0.24 -1.91; Al 2.01 -3.12 5.24; Al -2.03 -3.12 5.24; Al -0.01 0.19 6.43; Al 6.08 0.19 2.87; Al -6.09 0.19 2.87; Al 4.03 0.24 -5.43; Al -4.05 0.24 -5.43; Ni -0.01 -2.32 6.44; Ni -0.01 2.65 6.37; Ni 2.02 1.08 -6.62; Ni -2.03 1.08 -6.62; Al 2.01 -1.41 -6.59; Al -2.03 -1.41 -6.59; Ni 4.03 -2.24 -5.42; Ni -4.04 -2.24 -5.42; Al -0.01 -4.71 -5.43; Ni 6.06 -0.58 -4.27; Ni -6.07 -0.58 -4.27; Al 4.05 0.20 6.41; Al -4.07 0.20 6.41; Al 2.02 3.55 -6.59; Al -2.04 3.55 -6.59; Ni -0.01 -0.59 -7.77; Ni 4.04 -2.29 6.38; Ni -4.06 -2.29 6.38; Ni 2.02 1.04 7.59; Ni -2.04 1.04 7.59; Al 2.02 -1.45 7.58; Al -2.04 -1.45 7.58; Al -0.01 1.89 -7.78; Al -0.01 -4.78 6.42; Ni 6.07 -0.64 5.23; Ni -6.09 -0.64 5.23; Al -0.01 -3.07 -7.77; Al 2.01 3.51 7.56; Al -2.03 3.51 7.56; Ni 4.04 -0.58 -7.76; Ni -0.01 -0.62 8.75; Ni -4.05 -0.58 -7.76; Ni -0.01 4.36 -7.74; Al -0.01 1.86 8.75; Al 4.04 1.89 -7.77; Al -4.06 1.89 -7.77; Ni 6.06 1.08 -6.61; Ni -6.08 1.08 -6.61; Al 2.02 0.22 -8.93; Al -2.03 0.22 -8.93; Al -0.01 -3.11 8.77; Ni 2.01 -2.24 -8.91; Ni -2.03 -2.24 -8.91; Ni 2.02 2.72 -8.91; Ni -2.04 2.72 -8.91; Ni 4.05 -0.61 8.74; Ni -4.07 -0.61 8.74; Ni -0.01 4.34 8.74; Ni 6.07 1.04 7.60; Ni -6.09 1.04 7.60; Al 4.04 1.86 8.75; Al -4.06 1.86 8.75; Al 2.02 0.21 9.91; Al -2.04 0.21 9.91; Ni -0.01 1.04 -10.13; Al -0.01 -1.44 -10.11; Ni 2.02 -2.26 9.90; Ni -2.04 -2.26 9.90; Ni 2.02 2.70 9.89; Ni -2.03 2.70 9.89; Al -0.01 3.53 -10.10; Al 6.07 0.22 -8.93; Al -6.09 0.22 -8.93; Ni -0.01 -3.92 -10.14; Ni 4.04 1.03 -10.13; Ni -4.06 1.03 -10.13; Al 4.04 -1.43 -10.11; Al -4.06 -1.43 -10.11; Ni -0.01 1.02 11.11; Al -0.01 -1.44 11.09; Ni 2.02 -0.65 -11.22; Ni -2.03 -0.65 -11.22; Al 2.02 1.86 -11.18; Al -2.03 1.86 -11.18; Al 6.07 0.20 9.92; Al -0.01 3.51 11.09; Al -6.08 0.20 9.92; Al 2.02 -3.10 -11.18; Al -2.03 -3.10 -11.18; Ni -0.01 -3.94 11.13; Ni 4.04 1.03 11.12; Ni -4.06 1.03 11.12; Al 4.04 -1.44 11.09; Al -4.06 -1.44 11.09; Ni 2.02 -0.65 12.21; Ni -2.03 -0.65 12.21; Al 2.02 1.86 12.16; Al -2.03 1.86 12.16; Al -0.01 0.22 -12.48; Ni -0.01 -2.26 -12.48; Al 2.02 -3.10 12.16; Al -2.03 -3.10 12.16; Ni -0.01 2.70 -12.48; Ni 6.07 -0.65 -11.22; Ni -6.08 -0.65 -11.22; Al 4.04 0.22 -12.48; Al -4.06 0.22 -12.48; Ni 4.04 -2.26 -12.48; Ni -4.06 -2.26 -12.48; Al -0.01 -4.74 -12.48; Ni 6.07 -0.65 12.21; Ni -6.08 -0.65 12.21"}, "run_times": ["relaxations with the learned potential PET-MAD, which propose the guest's sites, 3 runs (128 to 176 atoms): 87 to 264 s each on 16 vCPUs (AMD EPYC, Intel Xeon).", "r²SCAN relaxation, 12 runs (128 to 176 atoms): 86 to 403 s each on 8 vCPUs (AMD EPYC, Intel Xeon).", "r²SCAN single point, with a search for lower electronic states, in the DFT code, 7 runs (128 to 176 atoms): 30 to 75 s each on one H200.", "PBEsol stresses of the perfect crystal, for its lattice, in the DFT code (2 atoms): 5 s on 16 vCPUs (AMD EPYC).", "PBEsol single point, with a search for lower electronic states, in the DFT code, 3 runs (128 to 176 atoms): 20 to 30 s each on one H100.", "PBEsol single point, with a search for lower electronic states, in the DFT code, 3 runs (128 to 176 atoms): 56 to 456 s each on 16 vCPUs (AMD EPYC).", "RPBE stresses of the perfect crystal, for its lattice, in the DFT code (2 atoms): 7 s on 16 vCPUs (AMD EPYC).", "RPBE single point, with a search for lower electronic states, in the DFT code, 2 runs (128 to 176 atoms): 20 to 21 s each on one H200.", "RPBE single point, with a search for lower electronic states, in the DFT code, 3 runs (128 to 176 atoms): 88 to 394 s each on 16 vCPUs (AMD EPYC).", "r²SCAN single point, with a search for lower electronic states, in the DFT code, 3 runs (176 atoms): 50 to 76 s each on one H100.", "r²SCAN relaxation, 4 runs (176 atoms): 13 to 15 s each on one H200.", "r²SCAN relaxation, 2 runs (176 atoms): 12 to 16 s each on one H100.", "RPBE single point, with a search for lower electronic states, in the DFT code, 2 runs (176 atoms): 28 to 42 s each on one H100.", "PBEsol single point, with a search for lower electronic states, in the DFT code (176 atoms): 27 s on one H200."]}